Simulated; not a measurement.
{"formula": "ScPt", "space_group": "Pm-3m", "property": "electron–phonon coupling and superconductivity", "method": {"name": "An attempt at harmonic phonons and their coupling to the electrons by linear response in r²SCAN, without spin–orbit coupling, and then at the isotropic Eliashberg equations, with an assumed μ* of 0.13, the conventional value (arXiv:cond-mat/9604124), which we take at the phonons' root mean square energy", "program": "dft", "known_error": "In our tests, several metals that have been made had an imaginary phonon in PBEsol, and of the 48 that didn't, three had one in r²SCAN."}, "notes": ["The DFT code relaxed the crystal again in r²SCAN, where its volume is the same. Linear response gave its harmonic phonons and their coupling to the electrons, on a mesh that stands for a supercell 23 Å wide. The electrons' smearing of 0.4 eV, with which the phonons were calculated, can hide a weak charge-density wave. For the sums over the Fermi surface, the phonons and their coupling were interpolated onto a much denser mesh.", "Spin–orbit coupling is left out, which may matter with Pt.", "The remaining notes are on the crystal's structure and ground state.", "A real form can lie above another if it is made at high pressure or temperature. DFT can also misrank two forms, as r²SCAN puts rutile above anatase, and hcp Co above bcc."], "caution": "Some of these results are doubtful; see the notes after them.", "structure": {"cell": {"a": 3.285}, "sites": [["Sc", "1a", 0, 0, 0], ["Pt", "1b", 0.5, 0.5, 0.5]], "relaxed_in": "r²SCAN", "starting_structure": "a measured one from the Crystallography Open Database"}, "values": {"electron_phonon_coupling_lambda": null, "superconducting_temperature_K": null}, "ground_state": {"method": "r²SCAN", "program": "dft", "energy_above_hull_meV_per_atom": 15, "magnetic_order": "none"}, "notes_on_the_results": {"notes": ["No value is given. Its phonons are real at the calculated wavevectors but come out imaginary between them, as they do in a crystal that is nearly unstable, or on a mesh that is too coarse. One such is 0.3i meV, at q = (0.5, 0.5, 0.21) in the reciprocal axes of the cell that is given, which may be a real instability or the interpolation's fault. There were 6 runs, in which the phonons' mesh, the k-points and the Fermi surface's mesh stood for supercells of the following widths. At 14, 42 and 121 Å, some phonons came out imaginary between the calculated wavevectors. At 16, 49 and 138 Å, a calculated phonon was imaginary, at 0.5i meV. At 16, 66 and 138 Å, some phonons came out imaginary between the calculated wavevectors. At 19, 74 and 139 Å, some phonons came out imaginary between the calculated wavevectors, and λ was 0.82. At 23, 68 and 137 Å, some phonons came out imaginary between the calculated wavevectors, and λ was 0.81. At 28, 85 and 137 Å, some phonons came out imaginary between the calculated wavevectors. No larger mesh was tried, by our limits on a calculation's memory and time. The last run that gave numbers is the one at 23, 68 and 137 Å.", "The run's numbers follow all the same. They may be far off.", "Coupling: λ = 0.81, with 0.54 states per eV per atom at r²SCAN's Fermi level. The phonons that couple have a logarithmic mean of 5.1 meV and a root mean square of 9.6 meV, so λ⟨ω²⟩ = 74 meV². That product goes inversely as the mass of the atoms that move, so it weighs light atoms most, and compares the strength of scattering only between crystals of like masses. The highest phonon is 36.9 meV.", "Phonons under 4.6 meV give half of λ. By wavevector, the 29% of the zone that couples most strongly gives half. The three lowest of the 6 branches give 89%. By the atoms that move, Sc gives 0.10 and Pt gives 0.71.", "Transition: the isotropic Eliashberg equations give 2.1 K with an assumed repulsion of μ* = 0.13 at the phonons' root mean square energy, 2.7 K with 0.10 and 1.6 K with 0.16. McMillan's formula gives 2.3 K, and Allen and Dynes's 2.5 K.", "The anisotropic equations, which let the gap vary over the Fermi surface as it can in a clean crystal, and follow the density of states away from the Fermi level, give 2.5 K. At a quarter of that temperature, the middle 90% of the states at the Fermi level have gaps of 0.25 to 0.52 meV, a spread of 74% of their mean.", "The coupling makes the electrons 1 + λ = 1.81 times as heavy, and with that their heat capacity over the temperature is γ = 4.60 mJ/(mol K²) per formula unit. The bands alone give a plasma energy of E = 7.4 eV and a Fermi speed of v = 0.84 × 10⁶ m/s, in the mean over directions. Without defects, the London penetration depth is then ħc√(1 + λ)/E = 36 nm. Mitrović's fit gives a superconducting gap of Δ = 0.336 meV for the isotropic transition, and so a coherence length of ħv/(πΔ(1 + λ)) = 288 nm.", "With an eighth of the points on the mesh for the Fermi surface, λ comes out within 1%, and the transition within 0.1 K. The full mesh's density of states is within 3% of the converged one. These numbers are from the run at 23, 68 and 137 Å. The usual correction of the interpolated phonons, from the Fermi surface's mesh, couldn't be had, so they are interpolated plainly, which can put λ a fifth or more off.", "The remaining notes are on the crystal's structure and ground state.", "The crystal lies 15 meV per atom above another structure of this formula, one from OQMD in space group Cmcm."]}, "run_times": {"this_property": ["r²SCAN single point (2 atoms, 256 k-points): 5 s on 4 vCPUs (AMD EPYC).", "r²SCAN relaxation, 2 runs (2 atoms): 7 s (2,916 k-points, 3 steps) and 8 s (5,488 k-points, 2 steps) on 4 vCPUs (AMD EPYC).", "r²SCAN DFPT electron–phonon coupling with its ground state, Boltzmann resistivity and Eliashberg equations, stopped early after an imaginary phonon, 2 runs (2 atoms): 5.9 min (1,458 k-points, 54-point q-mesh) and 19 min (15×15×15 k-mesh, 5×5×5 q-mesh) on 16 vCPUs (AMD EPYC).", "r²SCAN DFPT electron–phonon coupling with its ground state, Boltzmann resistivity and Eliashberg equations, stopped early after an imaginary phonon, 2 runs (2 atoms): 28 min (20×20×20 k-mesh, 5×5×5 q-mesh) and 2.9 h (13,500 k-points, 500-point q-mesh) on 60 vCPUs (Intel Xeon).", "r²SCAN DFPT electron–phonon coupling with its ground state, Boltzmann resistivity and Eliashberg equations, 2 runs (2 atoms): 35 min (8,192 k-points, 128-point q-mesh, 54,000-point fine k- and q-mesh) and 71 min (6,912 k-points, 256-point q-mesh, 55,296-point fine k- and q-mesh) on 60 vCPUs (Intel Xeon).", "Together these used 313 vCPU-hours."]}}